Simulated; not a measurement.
{"formula": "BeCr2O4", "space_group": "Pnma", "property": "refractive index and optical absorption", "method": {"name": "r²SCAN+U by independent particles, moved to HSE06's gap, without excitons, local fields, phonons or spin–orbit coupling", "program": "dft", "known_error": "We have no test on magnets, and in our tests on 54 other crystals with direct gaps over 1.2 eV, it missed the refractive index measured below the gap by 3% on average."}, "notes": ["In a magnet one shift for all transitions is crude, and those within an ion's own shell, which colour many such crystals, are missing. Its magnetic order, with its orbitals, has less symmetry than the given structure, and so adds to any difference between polarisations. Domains, or warmth, would average that part out.", "The onsets share the error of HSE06's gap. In our tests on 44 magnetic insulators of 3d metals, HSE06 missed the measured gap, mostly an edge of absorption, by 0.7 eV on average, and was usually too wide.", "The remaining notes are on the crystal's structure and ground state.", "In our tests on oxides, the gap in r²SCAN with a U missed measured ones by 0.5 eV on average, and was about as often too wide as too narrow.", "r²SCAN+U can choose the wrong magnetic order, or give one to a crystal that really has none."], "structure": {"cell": {"a": 9.821, "b": 5.668, "c": 4.559}, "sites": [["Be", "4c", 0.0927, 0.25, 0.4303], ["Cr", "4a", 0, 0, 0], ["Cr", "4c", 0.2689, 0.25, 0.9968], ["O", "4c", 0.0928, 0.25, 0.7751], ["O", "4c", 0.4392, 0.25, 0.2278], ["O", "8d", 0.1631, 0.0231, 0.2593]], "relaxed_in": "r²SCAN+U (U = 1 eV on Cr)", "starting_structure": "a calculated one from the Materials Project"}, "values": {"refractive_index_at_long_wavelengths": 2.06, "electronic_permittivity": 4.26, "refractive_index_at_589_nm": 2.11, "refractive_index_at_589_nm_by_polarisation": {"along a": 2.11, "along b": 2.13, "along c": 2.09}, "birefringence_at_long_wavelengths": 0.03, "birefringence_at_589_nm": 0.033, "abbe_number": 33, "onset_of_direct_absorption_at_1_per_μm_eV": 4.76, "onset_above_band_gap_eV": 0.2, "onset_of_direct_absorption_at_10_per_μm_eV": 4.92, "direct_absorption_at_589_nm_per_μm": 0, "efficiency_of_an_ideal_solar_cell_0.5_μm_thick_by_direct_absorption_percent": 0.0}, "ground_state": {"method": "r²SCAN+U", "program": "dft", "energy_above_hull_meV_per_atom": 0, "magnetic_order": "antiferromagnetic"}, "notes_on_the_results": {"notes": ["Every transition is moved up by 1.60 eV, which makes the least direct gap 4.64 eV, as in HSE06. The band gap in HSE06 is 4.56 eV, and without phonons nothing is absorbed between the two.", "The transition across r²SCAN+U's least direct gap, at Γ, is forbidden or nearly so: its Kane energy 2|p|²/m is under 0.01 eV. The first transition at that point whose mean Kane energy is 1 eV or more lies 2.30 eV higher.", "The polarisations' onsets lie close together: their spread, from where one reaches 1 per μm to where all do, is 0.05 eV.", "Up to 12 eV, the mean ε₂, smoothed, has peaks of 2.6 at 5.8 eV and 7.1 at 7.6 eV."]}, "run_times": {"this_property": ["HSE06 single point with band energies (28 atoms, 24 k-points, bands at 6 k-points, spin-polarised): 2.1 min on 16 vCPUs (AMD EPYC).", "r²SCAN+U single point with independent-particle optics, 2 runs (28 atoms, 150 k-points, spin-polarised): 1.7 min (1 k-point for the optics, 79 empty bands) and 29 min (105 empty bands) on 16 vCPUs (AMD EPYC).", "Together these used 8.8 vCPU-hours."]}}